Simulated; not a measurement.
{"formula": "Cr4Pt15Cu", "space_group": "P4/mmm", "property": "magnetic ground state among collinear orders", "method": {"name": "r²SCAN", "program": "dft", "known_error": "On metals of V to Ni other than oxides and halides in our tests, it told rightly whether a magnet has a net moment or is an antiferromagnet in 82 of 96, made strong magnets' net moments 14% too large on average, and gave moments to 13 of 22 that have no magnetic order. Its competing phases and elements may have used any of our builds. Put on one zero, their energies agreed within 0.13 meV per atom in nine of ten, but about one magnetic run in fifty ended in another state."}, "notes": ["The moments are spins alone, and a site's is that within a sphere whose radius is about 0.4 of its atom's shortest bond.", "A label such as Cr1 counts that element's sites, in the structure's order.", "The values with spin–orbit coupling rest on a further run, with no atom moved and the spins started along c. All the others leave it out.", "r²SCAN puts the magnetic metals Cr, Fe and Co too low in energy beside many of their compounds, so one that has been made can seem unstable, most of all where that element is among its competing phases.", "Plain r²SCAN's moments in the antiferromagnetic metals that we tested were about right where the measured ones are large, but 1 to 2 μB too high where those are about 2 μB or less. Plain r²SCAN also gives moments, small or large, to many metals that have no magnetic order."], "caution": "Some of these results are doubtful; see the notes after them.", "values": {"magnetic_order": "antiferromagnetic", "kind_of_order_is_decided_in_this_method": true, "net_moment_μB_per_formula_unit": 0.0, "site_moments_μB": {"Cr1": [3.17, -3.17], "Cr2": [3.26, -3.26]}, "with_spin_orbit": {"sizes_of_spin_moments_μB": {"Cr": 3.19}}, "without_it_on_the_same_k_points": {"sizes_of_spin_moments_μB": {"Cr": 3.21}}, "list_of_orders": [{"order": "the ground state's order (spins opposed in all of the Cr1–Cr1 pairs at 3.89 Å, all of the Cr2–Cr2 pairs at 3.91 Å and all of the Cr1–Cr1 pairs at 7.74 Å)", "energy_meV_per_magnetic_atom": -14.2}, {"order": "spins opposed in none of the Cr1–Cr1 pairs at 3.89 Å, none of the Cr2–Cr2 pairs at 3.91 Å and all of the Cr1–Cr1 pairs at 7.74 Å", "energy_meV_per_magnetic_atom": -7.4}, {"order": "spins opposed in all of the Cr1–Cr1 pairs at 3.89 Å, all of the Cr2–Cr2 pairs at 3.91 Å and none of the Cr1–Cr1 pairs at 7.74 Å", "energy_meV_per_magnetic_atom": -5.8}, {"order": "parallel spins", "energy_meV_per_magnetic_atom": 0}]}, "structure": {"cell": {"a": 3.899, "c": 19.446}, "sites": [["Cr", "2g", 0, 0, 0.1979], ["Cr", "2g", 0, 0, 0.3993], ["Pt", "1c", 0.5, 0.5, 0], ["Pt", "2e", 0, 0.5, 0.5], ["Pt", "2h", 0.5, 0.5, 0.1986], ["Pt", "2h", 0.5, 0.5, 0.3994], ["Pt", "4i", 0, 0.5, 0.0988], ["Pt", "4i", 0, 0.5, 0.2988], ["Cu", "1a", 0, 0, 0]], "relaxed_in": "r²SCAN", "starting_structure": "a guess, made by putting other elements into another crystal's structure, and relaxing or resizing it with learned potentials"}, "ground_state": {"method": "r²SCAN", "program": "dft", "energy_above_hull_meV_per_atom": 2}, "notes_on_the_results": {"notes": ["By their coarse meshes of k-points, the list's energies can be several meV off.", "Spins are opposed in all of the Cr1–Cr1 pairs at 3.90 Å and in all of the Cr2–Cr2 pairs at 3.90 Å.", "This is the lowest state found from 26 collinear starts. The list's distances and energies, per Cr, are from rougher runs with fewer k-points, on the structure relaxed from parallel spins. With the two compared states relaxed and with the full k-points, this state lies 6.8 meV per Cr below parallel spins. The list leaves out further states, from −4.9 up."]}}